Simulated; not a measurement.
{"formula": "HfTi2Pd4Sb4", "space_group": "I-42m", "property": "surface energy and band edges", "of": {"face": "(1 1 0)", "terminations": ["Pd, with Ti2Sb2 at 0.08 Å beneath it as cut", "HfPd2Sb2, with Pd at 2.12 Å beneath it as cut"]}, "method": {"name": "r²SCAN on a slab, with HSE06 for the band edges that are marked so", "program": "dft", "known_error": "In our tests on ten faces, ionisation energies were on average 0.4 eV off in HSE06 and 0.8 in r²SCAN, and up to 1.1 and 1.7 too low (MgO), and seven faces' affinities 0.3 and 0.4 eV off on average, and up to 0.9 and 1.2; the surface energy is untested."}, "notes": ["The band edges given are the crystal's own.", "The surface stress is rough: in our test on one face of a metal, it went from 0.8 to 1.9 N/m with the mesh and the thickness.", "The slab's two sides differ, so its energy and stress are their means, and any pair of numbers is in the order of the terminations.", "The slab is bare and stoichiometric. A learned potential (PET-OMat) chose its cut and starting positions, from which r²SCAN relaxed it, with its middle held. A reconstruction may have been missed.", "The values leave out spin–orbit coupling."], "caution": "Some of these results are doubtful; see the notes after them.", "structure": {"cell": {"a": 6.233, "c": 12.271}, "sites": [["Hf", "2a", 0, 0, 0], ["Ti", "4d", 0, 0.5, 0.25], ["Pd", "8i", 0.2405, 0.2405, 0.1317], ["Sb", "4c", 0, 0.5, 0], ["Sb", "4e", 0, 0, 0.2608]], "relaxed_in": "r²SCAN", "starting_structure": "a calculated one from the Open Quantum Materials Database", "slab": {"atoms": 55, "thickness_A": 22.0, "surface_cell": {"a": 7.55, "b": 7.55, "gamma": 108.6}}}, "values": {"mean_surface_energy_J_per_m2": 1.38, "ionisation_energy_eV": [4.58, 4.72], "electron_affinity_eV": [3.81, 3.95], "ionisation_energy_hse06_eV": [4.58, 4.89], "electron_affinity_hse06_eV": [3.61, 3.92], "work_function_eV": [4.26, 4.39], "mean_tensile_surface_stress_averaged_over_directions_N_per_m": 1.3, "outer_atoms_move_out_from_slab_middle_A": [{"Pd": -0.26}, {"Sb": 0.17, "Pd": -0.15, "Hf": -0.24}]}, "ground_state": {"method": "r²SCAN", "program": "dft", "energy_above_hull_meV_per_atom": 5, "magnetic_order": "none"}, "notes_on_the_results": {"notes": ["The slab has no gap, because its faces have states of their own or charge passes between them. Moments or a larger reconstruction could open a gap and lower the energy.", "HSE06 was run on a mesh that is coarse for a slab with no gap, so its band edges are less sure.", "The cut breaks 7.4 Pd–Sb (2.64 to 2.73 Å), 7.4 Ti–Sb (3.12 Å), 3.7 Hf–Sb (3.12 Å), 3.7 Ti–Pd (2.64 Å) and 1.8 Hf–Pd (2.67 Å) bonds per nm², for the two new faces together.", "Another cut of this face gives 1.44 J/m², as the mean of its two sides.", "The remaining notes are on the crystal's structure and ground state.", "Without spin–orbit coupling, a narrow gap in r²SCAN of a compound of Sb, Te, Hg or Tl can be too wide as well as too narrow."]}, "run_times": {"this_property": ["The learned potential PET-OMat, first guess at the structure, which DFT may not use (11 atoms): 7 s on 4 vCPUs (AMD EPYC).", "The learned potential PET-OMat, screening and relaxations of candidate slabs, 4 runs (at most 128 atoms): from 51 s (1 face) to 5.5 min (12 faces) on 16 vCPUs (AMD EPYC), summing to 8.7 min.", "r²SCAN single point, 38 runs: from 25 s (22 atoms, 12 k-points, cell with vacuum) to 27 min (110 atoms, 32 k-points, cell with vacuum) on 16 vCPUs, summing to 2.6 h.", "r²SCAN single point, 4 runs: from 52 s (11 atoms, 150 k-points) to 2.0 min (33 atoms, 9 k-points, cell with vacuum) on 4 vCPUs (Intel Xeon), summing to 5.2 min.", "r²SCAN relaxation in a fixed cell, 18 runs (cell with vacuum): from 37 s (33 atoms, 25 k-points, 5 steps) to 18 min (110 atoms, 15 k-points, 6 steps) on 16 vCPUs, summing to 75 min.", "HSE06 single point with band energies (11 atoms, 75 k-points, bands at 4 k-points): 75 s on 16 vCPUs (Intel Xeon).", "r²SCAN single point with band energies (11 atoms, 75 k-points, bands at 1 k-point): 16 s on 4 vCPUs (Intel Xeon).", "r²SCAN single point with band energies, 2 runs (66 atoms, cell with vacuum): 3.7 min (36 k-points, bands at 14 k-points) and 9.2 min (40 k-points, bands at 17 k-points) on 16 vCPUs.", "HSE06 single point, 6 runs (cell with vacuum): from 4.0 min (44 atoms, 6 k-points) to 25 min (66 atoms, 6 k-points) on 16 vCPUs, summing to 68 min.", "Together these used 86 vCPU-hours.", "These runs were for 7 cuts of its faces together."]}}